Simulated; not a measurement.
{"formula": "CrP3O9", "space_group": "P-6c2", "property": "band gap", "method": {"name": "HSE06, without phonons or spin–orbit coupling", "program": "dft", "known_error": "In our tests on 44 magnetic insulators of 3d metals, HSE06 missed the measured gap, mostly an edge of absorption, by 0.7 eV on average, and was usually too wide."}, "notes": ["Whether the gap is direct is judged in the zone of the magnetic cell, which is twice as large as the crystal's primitive cell and folds its bands.", "Excitations within a partly filled d shell can absorb light far below this gap.", "The remaining notes are on the crystal's structure and ground state.", "r²SCAN+U can choose the wrong magnetic order, or give one to a crystal that really has none."], "values": {"band_gap_eV": 5.5, "gap_type": "indirect", "least_direct_gap_eV": 5.56, "sizes_of_the_largest_moments_within_atomic_spheres_μB": {"Cr": 2.46}}, "structure": {"cell": {"a": 6.527, "c": 9.551}, "sites": [["Cr", "2a", 0, 0, 0], ["P", "6k", 0.1097, 0.3793, 0.25], ["O", "6k", 0.0902, 0.6118, 0.25], ["O", "12l", 0.0046, 0.2512, 0.1168]], "relaxed_in": "r²SCAN+U (U = 1 eV on Cr)", "starting_structure": "a calculated one from the Materials Project"}, "ground_state": {"method": "r²SCAN+U", "program": "dft", "energy_above_hull_meV_per_atom": 19, "band_gap_eV": 3.88, "magnetic_order": "antiferromagnetic"}, "notes_on_the_results": {"notes": ["The remaining notes are on the crystal's structure and ground state.", "The crystal lies 19 meV per atom above another structure of this formula, a measured one (COD 2106239) in space group P2_1/c."]}, "run_times": {"this_property": ["HSE06 single point with band energies (52 atoms, 12 k-points, bands at 10 k-points, spin-polarised): 2.6 min on 32 vCPUs (AMD EPYC)."]}}